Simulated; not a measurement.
{"formula": "C11H18N4O5SZn", "space_group": "P-1", "property": "orbital make-up of the electronic states", "method": {"name": "r²SCAN+rVV10, with Löwdin's projections of the states", "program": "our DFT code", "known_error": "In our tests on 61 crystals, our DFT code and VASP agreed within 0.05 eV on a centre and 1 point on a share nine times in ten, but another choice of orbitals often changes a share by 10 to 60% of itself, and typically moves a centre by 0.1 eV, or by 0.3 for an early metal's d and 0.7 for a metal's p."}, "notes": ["Our DFT code projects the states on free atoms' orbitals, made orthogonal by Löwdin's method, and our own script averages over energy, so counts and shares are approximate.", "A shell's centre is the mean energy of the middle 80% of its filled states, over all its element's atoms, and its marks are the means around their 10% and 90% points. Its count includes its share of the bonds, so a formally empty shell has one too.", "What a shell has below the lowest energy that is counted, as in the 2s bands of N, O and F, is left out, so its count can be short.", "In our tests against measurement (in arXiv:1505.05245 and arXiv:2007.11150), r²SCAN put the d states of Zn and Cd 1.6 to 3.2 eV too high.", "Energies are from the valence-band top, and states are counted down to −12 eV, or −17 for Zn 3d. A shell may have gaps between its marks, so its centre is a mean and needn't be a level. Weight in a distant band can pull a mark far out, and the centre too.", "The shares of the highest filled and the lowest empty state are means over any states that are degenerate with them. Those within 0.3 eV can differ, since a flatter band nearby can outweigh that state.", "The rest of the states lies in shells that aren't named, such as most elements' outer s, or in no orbital, as between the atoms. Most metals' empty p shells aren't projected on, so their neighbours' counts and shares take in part of that weight.", "The remaining notes are on the crystal's structure and ground state.", "The gap in r²SCAN+rVV10 is typically 20 to 30% too narrow, by our tests."], "structure": {"cell": {"a": 8.747, "b": 9.82, "c": 10.079, "alpha": 79.1, "beta": 67.48, "gamma": 64.53}, "sites": [["N", "2i", 0.1099, 0.3948, 0.3486], ["N", "2i", 0.174, 0.8055, 0.8022], ["N", "2i", 0.2691, 0.3887, 0.3435], ["N", "2i", 0.3197, 0.8181, 0.8063], ["H", "2i", 0.0763, 0.1704, 0.772], ["H", "2i", 0.0606, 0.0912, 0.3932], ["H", "2i", 0.0675, 0.3083, 0.392], ["H", "2i", 0.0951, 0.3392, 0.0311], ["H", "2i", 0.1254, 0.8349, 0.49], ["H", "2i", 0.1173, 0.8333, 0.2381], ["H", "2i", 0.1537, 0.4943, 0.7977], ["H", "2i", 0.1534, 0.8105, 0.7071], ["H", "2i", 0.156, 0.1691, 0.1321], ["H", "2i", 0.2118, 0.1659, 0.9441], ["H", "2i", 0.2413, 0.4844, 0.6091], ["H", "2i", 0.2405, 0.32, 0.7167], ["H", "2i", 0.3935, 0.8525, 0.0958], ["H", "2i", 0.4075, 0.6677, 0.2679], ["H", "2i", 0.4408, 0.2938, 0.0222], ["H", "2i", 0.4565, 0.4912, 0.8419], ["H", "2i", 0.4975, 0.8966, 0.9147], ["H", "2i", 0.5005, 0.4878, 0.3452], ["Zn", "2i", 0.4688, 0.1987, 0.3669], ["C", "2i", 0.016, 0.5276, 0.2963], ["C", "2i", 0.0646, 0.7882, 0.9346], ["C", "2i", 0.0707, 0.7725, 0.1922], ["C", "2i", 0.1086, 0.2218, 0.042], ["C", "2i", 0.1202, 0.6135, 0.2535], ["C", "2i", 0.1447, 0.787, 0.0311], ["C", "2i", 0.1644, 0.4405, 0.7069], ["C", "2i", 0.278, 0.5208, 0.285], ["C", "2i", 0.3044, 0.8066, 0.9454], ["C", "2i", 0.4408, 0.5482, 0.2628], ["C", "2i", 0.4461, 0.8158, 0.986], ["O", "2i", 0.0466, 0.8137, 0.5834], ["O", "2i", 0.2461, 0.9268, 0.3439], ["O", "2i", 0.3341, 0.0703, 0.4496], ["O", "2i", 0.4308, 0.7989, 0.49], ["O", "2i", 0.4433, 0.0963, 0.7455], ["S", "2i", 0.3965, 0.9239, 0.38]], "relaxed_in": "r²SCAN+rVV10", "starting_structure": "a measured one from the Crystallography Open Database"}, "values": {"filled_shells": {"N 2p": {"electrons_per_atom": 3.3, "centre_eV": -4.96, "lower_mark_eV": -9.2, "upper_mark_eV": -0.6}, "H 1s": {"electrons_per_atom": 0.6, "centre_eV": -4.99, "lower_mark_eV": -8.5, "upper_mark_eV": -2.6}, "Zn 3d": {"electrons_per_atom": 9.9, "centre_eV": -4.98, "lower_mark_eV": -6.4, "upper_mark_eV": -2.9}, "C 2p": {"electrons_per_atom": 2.8, "centre_eV": -4.43, "lower_mark_eV": -7.9, "upper_mark_eV": -0.9}, "O 2p": {"electrons_per_atom": 5.0, "centre_eV": -3.61, "lower_mark_eV": -7.7, "upper_mark_eV": -1.0}, "S 3p": {"electrons_per_atom": 1.2, "centre_eV": -6.66, "lower_mark_eV": -7.9, "upper_mark_eV": -3.9}}, "shares_within_0.3_eV_of_the_valence_band_top_percent": {"C 2p": 70, "N 2p": 23, "H 1s": 4, "O 2p": 1, "Zn 3d": 1, "the rest": 2}, "shares_within_0.3_eV_of_the_conduction_band_bottom_percent": {"C 2p": 40, "N 2p": 40, "H 1s": 10, "the rest": 9}, "shares_of_the_highest_filled_state_percent": {"C 2p": 68, "N 2p": 24, "H 1s": 3, "Zn 3d": 1, "O 2p": 1, "the rest": 1}, "shares_of_the_lowest_empty_state_percent": {"N 2p": 40, "C 2p": 39, "H 1s": 11, "the rest": 10}}, "ground_state": {"method": "r²SCAN+rVV10", "program": "our DFT code", "energy_above_hull_meV_per_atom": 166, "magnetic_order": "none"}, "run_times": {"this_property": ["Our DFT code, r²SCAN+rVV10 single point with density of states (80 atoms, 36 k-points, 336-point k-mesh for the density of states): 4.9 min on 16 vCPUs (AMD EPYC)."]}}